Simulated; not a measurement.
{"formula": "ScAuIn2", "space_group": "P4/mmm", "property": "orbital make-up of the electronic states", "method": {"name": "r²SCAN, with Löwdin's projections of the states", "program": "our DFT code", "known_error": "In our tests on 61 crystals, our DFT code and VASP agreed within 0.05 eV on a centre and 1 point on a share nine times in ten, but another choice of orbitals often changes a share by 10 to 60% of itself, and typically moves a centre by 0.1 eV, or by 0.3 for an early metal's d and 0.7 for a metal's p."}, "notes": ["Our DFT code projects the states on free atoms' orbitals, made orthogonal by Löwdin's method, and our own script averages over energy, so counts and shares are approximate.", "A shell's centre is the mean energy of the middle 80% of its filled states, over all its element's atoms, and its marks are the means around their 10% and 90% points. Its count includes its share of the bonds, so a formally empty shell has one too.", "Energies are from the Fermi level, and states are counted down to −12 eV, or −17 for Sc 3d, In 5s and In 5p. A shell may have gaps between its marks, so its centre is a mean and needn't be a level. Weight in a distant band can pull a mark far out, and the centre too.", "Densities of states are of both spins, and are converged to about 5%, except beside narrow peaks and in dips. Those at the Fermi level are averaged over about 0.1 eV, so beside a steep edge they take in its tail.", "The rest of the states lies in shells that aren't named, such as most elements' outer s, or in no orbital, as between the atoms. Most metals' empty p shells aren't projected on, so their neighbours' counts and shares take in part of that weight.", "The d shell of Sc is wide enough to take in part of the neighbours' states, so its weight in the filled states and at the Fermi level can be too high.", "These states are calculated without spin–orbit coupling, which would split Au 5d and In 5p."], "values": {"filled_shells": {"Sc 3d": {"electrons_per_atom": 2.0, "centre_eV": -1.74, "lower_mark_eV": -5.7, "upper_mark_eV": -0.2}, "Au 5d": {"electrons_per_atom": 9.6, "centre_eV": -4.81, "lower_mark_eV": -5.6, "upper_mark_eV": -3.5}, "In 5s": {"electrons_per_atom": 1.2, "centre_eV": -5.76, "lower_mark_eV": -8.8, "upper_mark_eV": -1.7}, "In 5p": {"electrons_per_atom": 2.3, "centre_eV": -3.34, "lower_mark_eV": -7.4, "upper_mark_eV": -0.6}}, "states_at_the_fermi_level_per_eV_per_atom": 0.44, "mean_states_per_eV_per_atom_in_ranges_from_the_fermi_level": {"−1.5 to 0 eV": 0.51, "−0.3 to 0 eV": 0.51, "0 to 0.3 eV": 0.44, "0 to 1.5 eV": 0.41}, "shares_at_the_fermi_level_percent": {"Sc 3d": 50, "In 5p": 29, "Au 5d": 7, "In 5s": 5, "the rest": 9}, "states_at_the_fermi_level_per_eV_per_atom_of_its_element": {"Sc 3d": 0.88, "Au 5d": 0.12, "In 5s": 0.044, "In 5p": 0.26}}, "structure": {"cell": {"a": 4.362, "c": 4.339}, "sites": [["Sc", "1a", 0, 0, 0], ["Au", "1c", 0.5, 0.5, 0], ["In", "2e", 0, 0.5, 0.5]], "relaxed_in": "r²SCAN", "starting_structure": "a calculated one from the Alexandria database"}, "ground_state": {"method": "r²SCAN", "program": "our DFT code", "energy_above_hull_meV_per_atom": 66, "magnetic_order": "none"}, "notes_on_the_results": {"notes": ["Within 1.5 eV of the Fermi level the density of states, per eV and atom and averaged over about 0.1 eV, is highest (0.60) at −0.65 eV. Within 1.5 eV of the Fermi level it is lowest (0.31) at +1.40 eV."]}, "run_times": {"this_property": ["Our DFT code, r²SCAN single point with density of states (4 atoms, 8×8×8 k-mesh, 15×15×15 k-mesh for the density of states): 22 s on 4 vCPUs (Intel Xeon)."]}}